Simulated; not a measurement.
{"formula": "Y3P2Se", "space_group": "P-3m1", "property": "orbital make-up of the electronic states", "method": {"name": "r²SCAN, with Löwdin's projections of the states", "program": "our DFT code", "known_error": "In our tests on 61 crystals, our DFT code and VASP agreed within 0.05 eV on a centre and 1 point on a share nine times in ten, but another choice of orbitals often changes a share by 10 to 60% of itself, and typically moves a centre by 0.1 eV, or by 0.3 for an early metal's d and 0.7 for a metal's p."}, "notes": ["Our DFT code projects the states on free atoms' orbitals, made orthogonal by Löwdin's method, and our own script averages over energy, so counts and shares are approximate.", "A shell's centre is the mean energy of the middle 80% of its filled states, over all its element's atoms, and its marks are the means around their 10% and 90% points. Its count includes its share of the bonds, so a formally empty shell has one too.", "Energies are from the Fermi level, and states are counted down to −17 eV. A shell may have gaps between its marks, so its centre is a mean and needn't be a level. Weight in a distant band can pull a mark far out, and the centre too.", "Densities of states are of both spins, and are converged to about 5%, except beside narrow peaks and in dips. Those at the Fermi level are averaged over about 0.1 eV, so beside a steep edge they take in its tail.", "The rest of the states lies in shells that aren't named, such as most elements' outer s, or in no orbital, as between the atoms. Most metals' empty p shells aren't projected on, so their neighbours' counts and shares take in part of that weight.", "The d shell of Y is wide enough to take in part of the neighbours' states, so its weight in the filled states and at the Fermi level can be too high.", "These states are calculated without spin–orbit coupling, which would split Se 4p."], "values": {"filled_shells": {"Y 4d": {"electrons_per_atom": 2.0, "centre_eV": null, "lower_mark_eV": null, "upper_mark_eV": -0.9}, "P 3p": {"electrons_per_atom": 4.0, "centre_eV": -3.21, "lower_mark_eV": -4.5, "upper_mark_eV": -2.4}, "Se 4p": {"electrons_per_atom": 4.7, "centre_eV": -4.67, "lower_mark_eV": -5.7, "upper_mark_eV": -3.3}}, "states_at_the_fermi_level_per_eV_per_atom": 0.21, "mean_states_per_eV_per_atom_in_ranges_from_the_fermi_level": {"−1.5 to 0 eV": 0.11, "−0.3 to 0 eV": 0.2, "0 to 0.3 eV": 0.25, "0 to 1.5 eV": 0.45}, "shares_at_the_fermi_level_percent": {"Y 4d": 83, "P 3p": 8, "Se 4p": 4, "the rest": 5}, "states_at_the_fermi_level_per_eV_per_atom_of_its_element": {"Y 4d": 0.35, "P 3p": 0.047, "Se 4p": 0.046}}, "structure": {"cell": {"a": 4.028, "c": 9.948}, "sites": [["Y", "1a", 0, 0, 0], ["Y", "2d", "1/3", "2/3", 0.3146], ["P", "2d", "1/3", "2/3", 0.8348], ["Se", "1b", 0, 0, 0.5]], "relaxed_in": "r²SCAN", "starting_structure": "a calculated one from the Open Quantum Materials Database"}, "ground_state": {"method": "r²SCAN", "program": "our DFT code", "energy_above_hull_meV_per_atom": 0, "magnetic_order": "none"}, "notes_on_the_results": {"notes": ["Part of Y 4d lies far down, among the s bands, which pull its lower mark down to −9.6 eV, and can pull its centre too, which comes out at −3.79 eV, so neither is given as a value.", "Within 1.5 eV of the Fermi level the density of states, per eV and atom and averaged over about 0.1 eV, is highest (0.75) at the upper end of that range. Unaveraged, it is under 0.002, as in a gap or a very light band, from about −1.52 to −1.32 eV."]}, "run_times": {"this_property": ["Our DFT code, r²SCAN single point with density of states (6 atoms, 400 k-points, 2,527-point k-mesh for the density of states): 11 s on 16 vCPUs (AMD EPYC)."]}}